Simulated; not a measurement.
{"formula": "Cs3HgMn2Cl9", "space_group": "R-3m", "property": "magnetocrystalline anisotropy and orbital moments", "method": {"name": "r²SCAN with spin–orbit coupling, in the projected form, by second variation", "program": "dft", "known_error": "On insulators with first-row d³ or high-spin d⁵ ions in our tests, it missed the measured anisotropy by up to 0.35 meV per magnetic atom. On eight of those in the DFT code, second variation missed by up to 0.13 meV, which was half of that crystal's measured value, and gave the wrong sign for one with a tiny anisotropy. r²SCAN has no unique form for spins that can tilt. On 60 random magnets with small cells, in the DFT code but with older PAW data and coarser k-meshes, the spin–orbit part in its multicollinear form, which we trust less, differed from the projected form's by a median of 21%, and had the other sign for 6. In the projected form, second variation came within 10% of self-consistent runs for 56 of the 58 of those that had both."}, "notes": ["These values belong to the calculated collinear order, which may well not be the real one, and another order would have others.", "With so heavy an element, second variation can be a third off a self-consistent result.", "The anisotropy is for 0 K, and includes the dipolar energy. We haven't tested the orbital moments against measurements.", "An element's sites are numbered as they come in the structure.", "The remaining notes are on the crystal's structure and ground state.", "In our tests on five chlorides and bromides, the gap in r²SCAN with a U was up to 1.5 eV too narrow.", "r²SCAN+U+rVV10 can choose the wrong magnetic order, or give one to a crystal that really has none."], "caution": "Some of these results are doubtful; see the notes after them.", "structure": {"cell": {"a": 7.252, "c": 27.785}, "sites": [["Cs", "3a", 0, 0, 0], ["Cs", "6c", 0, 0, 0.2207], ["Hg", "3b", 0, 0, 0.5], ["Mn", "6c", 0, 0, 0.3839], ["Cl", "9e", 0.5, 0, 0], ["Cl", "18h", 0.164, 0.836, 0.5606]], "relaxed_in": "r²SCAN+U+rVV10 (U = 1.7 eV on Mn)", "starting_structure": "a calculated one, made by putting other elements into a structure from the Materials Project or the Crystallography Open Database and relaxing it with the learned potential PET-OMat"}, "values": {"anisotropy_constant_MJ_per_m3": 0.017, "anisotropy_energy_meV_per_magnetic_atom": 0.022, "easy_axis": "c", "direction_is_clear_of_the_known_error": false, "orbital_moments_μB": {"spins along c": {"Mn": 0.005}, "spins along a": {"Mn": 0.004}}}, "ground_state": {"method": "r²SCAN+U+rVV10", "program": "dft", "energy_above_hull_meV_per_atom": 9, "magnetic_order": "antiferromagnetic"}, "notes_on_the_results": {"notes": ["In the calculated order, spins are opposed in all of the Mn–Mn pairs at 5.04 Å and in all at 6.45 Å. The real crystal's pattern can be another.", "Spin–orbit coupling is added to the collinear state by second variation. In r²SCAN the spin moments within atomic spheres are Mn ±4.42, Cl2 ±0.03 μB. This calculation leaves out the U, so its moments and gap differ from the ground state's. Without spin–orbit coupling, and on a rough k-mesh, the gap is about 2.6 eV.", "The easy axis comes out as c. Spins at right angles to it, along a, cost 0.0224 meV per magnetic atom more, so K = 0.0170 MJ/m³, to within about 0.0001 from the k-points and their smearing. K is less than semilocal functionals usually miss by in an insulator, so which direction is easier isn't settled.", "In meV per magnetic atom, the energy along a less that along c is made of +0.0346 from spin–orbit coupling in second variation and −0.0121 from the dipolar fields between the atoms (without a sample's shape). Half the change in each element's spin–orbit energy is Cs −0.0003, Hg +0.0171, Mn +0.0166, Cl +0.0009. That splits what two elements cause together equally between them, and would add up to the first part if second order were exact.", "Orbital moments are means over a site's atoms, projected on orthogonalised (Löwdin) atomic orbitals, in second variation, and positive where parallel to the atom's spin.", "The dipolar part is summed over the spin density of the run without spin–orbit coupling. It leaves out each atom's field on itself, taking an atom to be all the points that lie nearest to it.", "In its projected form, r²SCAN sees the spin density only along the direction that is being tested, so a tilt of the spins away from that direction has no exchange field.", "The finest k-mesh has 200 points, with a smearing of 0.05 eV. The directions are compared by their free energies at that smearing. The PAW data and the cutoff, of 528 eV, are the defaults of the DFT code."]}, "run_times": {"this_property": ["r²SCAN single point (15 atoms, 25 k-points, spin-polarised): 15 s on 4 vCPUs (Intel Xeon).", "NumPy and SciPy, dipolar sum over the spin density: 12 s on 4 vCPUs (Intel Xeon).", "r²SCAN single point with force-theorem magnetic anisotropy, continued from the converged state, 2 runs (15 atoms, 25 k-points, spin-polarised): 40 s and 1.8 min (200-point k-mesh for the non-self-consistent bands) on 4 vCPUs (Intel Xeon).", "Together these used 12 vCPU-minutes."]}}